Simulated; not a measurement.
{"formula": "BiF3", "space_group": "P-3c1", "property": "lattice thermal conductivity", "of": {"temperature_K": 300}, "method": {"name": "harmonic phonons by finite displacements in r²SCAN", "program": "Our DFT code for the forces and phonopy 4.13 for the interpolation, with our own scripts for the force constants and sums", "known_error": "In our tests of r²SCAN, 11 of 136 crystals with a measured structure had an imaginary mode, and in 7 crystals whose lowest mode was at 20i to 73i cm⁻¹, VASP's lay within 9 cm⁻¹ of it."}, "notes": ["The vibrations are calculated without spin–orbit coupling, which can shift them with such heavy atoms.", "The remaining notes are on the crystal's structure and ground state.", "Without spin–orbit coupling, the gap in r²SCAN of a compound of Pb, Bi or Po can be far wider than the real one, as it is in PbTe and Bi₂Te₃.", "With spin–orbit coupling a gap in r²SCAN is usually too narrow, so it needn't be nearer the real one than the gap without."], "caution": "Some of these results are doubtful; see the notes after them.", "values": {"conductivity_W_per_m_K": null}, "structure": {"cell": {"a": 7.042, "c": 7.173}, "sites": [["Bi", "6f", 0.3456, 0, 0.25], ["F", "2a", 0, 0, 0.25], ["F", "4d", "1/3", "2/3", 0.1811], ["F", "12g", 0.0644, 0.3749, 0.9203]], "relaxed_in": "r²SCAN", "starting_structure": "a calculated one from the Materials Cloud three-dimensional crystals database, as copied in the data set Massive Atomic Diversity"}, "ground_state": {"method": "r²SCAN", "program": "our DFT code", "energy_above_hull_meV_per_atom": 11, "magnetic_order": "none"}, "notes_on_the_results": {"notes": ["No conductivity was calculated, since the Boltzmann equation needs every phonon to be real.", "There are imaginary modes at 3 of the 4 wavevectors that were calculated. The lowest calculated mode is 81i cm⁻¹ at Γ. It has 80% of its kinetic energy on F and 20% on Bi. F moves furthest. So the crystal would distort at 0 K, unless zero-point motion prevents it. Heat can make such a structure stable, which harmonic phonons can't show.", "The remaining notes are on the crystal's structure and ground state.", "The crystal lies 11 meV per atom above another structure of this formula, in space group Pnma."]}, "run_times": {"this_property": ["Our DFT code, r²SCAN single point (24 atoms, 48 k-points): 15 s on 4 vCPUs (AMD EPYC).", "Our DFT code, r²SCAN single point, 58 runs: from 12 s (24 atoms, 48 k-points) to 52 s (48 atoms, 24 k-points) on 16 vCPUs, summing to 30 min.", "Our DFT code, r²SCAN DFPT permittivity and Born charges with their ground state (24 atoms, 48 k-points, further k-points of its own for the field's response): 16 s on 16 vCPUs (AMD EPYC).", "phonopy, phonon spectrum and thermal properties from given force constants (24 atoms): 9 s on 4 vCPUs (AMD EPYC).", "phonopy, phonon density of states from given force constants (24 atoms): 4 s on 4 vCPUs (AMD EPYC).", "Together these used 8.0 vCPU-hours."]}}